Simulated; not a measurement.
{"formula": "TiNbO4", "space_group": "I4_1md", "property": "quasiparticle band gap", "method": {"name": "G₀W₀ from HSE06, without phonons or spin–orbit coupling, but for the values that name the coupling", "program": "VASP 6.6.1", "known_error": "In our tests on 15 magnetic insulators of 3d metals, G₀W₀ from HSE06 was within 0.45 eV of the measured gap, mostly an optical one, in five of divalent manganese, and 0.8 to 1.8 eV too wide in the others, but in one more, which r²SCAN leaves nearly without a gap, it was 1.1 eV too narrow."}, "notes": ["The d orbitals of Ti are filled as in the ground state, but neither HSE06 nor G₀W₀ has a U.", "Whether the gap is direct is judged in the zone of the magnetic cell, which is twice as large as the crystal's primitive cell and folds its bands.", "HSE06 can hold up moments and open a false gap in a compound that is really a metal, as many with one d electron or a mixed valence are.", "VASP gives the quasiparticle levels, in the ground state's magnetic order, and our own scripts extrapolate them in k-points and basis and interpolate them between k-points.", "The remaining notes are on the crystal's structure and ground state.", "r²SCAN+U can choose the wrong magnetic order, or give one to a crystal that really has none.", "A U can give moments to a compound with one d electron that really has none, as it does the metal SrVO₃, and VO₂, whose ions really pair."], "caution": "Some of these results are doubtful; see the notes after them.", "structure": {"cell": {"a": 6.682, "c": 6.128}, "sites": [["Ti", "4a", 0, 0, 0], ["Nb", "4a", 0, 0, 0.4877], ["O", "8b", 0, 0.1986, 0.7403], ["O", "8b", 0, 0.2029, 0.262]], "relaxed_in": "r²SCAN+U (U = 1.4 eV on Ti)", "starting_structure": "a guess, made by putting other elements into another crystal's structure, and relaxing or resizing it with learned potentials"}, "values": {"band_gap_eV": 1.48, "gap_type": "indirect, but nearly direct", "least_direct_gap_eV": 1.49, "numerical_error_eV": 0.17, "band_gap_with_spin_orbit_eV": 1.47, "band_gap_in_HSE06_eV": 1.45, "quasiparticle_weight_at_valence_top": 0.71, "quasiparticle_weight_at_conduction_bottom": 0.78}, "ground_state": {"method": "r²SCAN+U", "program": "our DFT code", "energy_above_hull_meV_per_atom": 0, "band_gap_eV": 0.71, "magnetic_order": "antiferromagnetic"}, "notes_on_the_results": {"notes": ["Other k-points, in another valley or along a flat band, lie so near an edge in energy that whether the gap is direct is too close to tell.", "By their charge within the atoms' spheres, the states at the top are 70% Ti d and 11% O p, and those at the bottom 49% Nb d and 17% Ti d. In these runs HSE06's own gap is 1.45 eV. The electrons' permittivity ε∞, in the RPA on HSE06's orbitals, is 5.1 on the finest mesh, and 4.7 on the one before. The quasiparticles' weights Z are 0.71 at the top and 0.78 at the bottom.", "Convergence: meshes of 3 and 8 k-points, with the screening and the empty bands cut off at 100 eV, put the two edge states 1.44 eV apart. Extrapolating the mesh changes that by −0.01 eV, and extrapolating the basis by +0.05 eV. These steps are numerical, and only their sum is G₀W₀'s gap. The basis's effect was found by G₀W₀ from r²SCAN+U on a coarse mesh, in the chemical cell with parallel spins, with cutoffs of up to 390 eV, and carried to these states by a fit on their orbitals. The gap's numerical error is about ±0.17 eV, mostly from the basis.", "With spin–orbit coupling and the spins along c, the gap is 1.47 eV. The shifts are those of like states in PBEsol+U, at the edges' k-points and others near them in energy. They are found in a fixed potential, so any reordering of the d orbitals is left out. Self-consistent r²SCAN+U was tried first, but didn't finish, or didn't reach this state or find its like levels."]}, "run_times": {"this_property": ["Our DFT code, r²SCAN+U single point with band energies (24 atoms, 384 k-points, bands at 1 k-point, spin-polarised): 79 s on 16 vCPUs (AMD EPYC)."]}}